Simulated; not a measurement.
{"formula": "HoTe2O5Cl", "space_group": "P-1", "property": "refractive index and optical absorption", "method": {"name": "r²SCAN+rVV10 by independent particles, moved to HSE06's gap, without excitons, local fields, phonons or spin–orbit coupling", "program": "our DFT code", "known_error": "We have no test with 4f electrons held in the core, and in our tests on 54 other crystals with direct gaps over 1.2 eV, it missed the refractive index measured below the gap by 3% on average."}, "notes": ["Local fields would lower the index and the absorption most for light polarised perpendicular to its layers. In our tests on four layered semiconductors, that index less the one within the layers was 0.2 to 0.6 too high, so a large birefringence may be half the real one, and a small one many times too small or of the wrong sign. If p, d or f levels of Te form a band edge, spin–orbit coupling mixes them, which can brighten a weak or forbidden transition, though not one that parity forbids, and can shrink the spread between polarisations. The 4f electrons of Ho are held in the core, so every transition from or to them is missing, and the real crystal can absorb light below these onsets.", "The onsets share the error of HSE06's gap. In our tests on six semiconductors with 4f electrons in the core, HSE06's gap was narrower than the measured one, mostly an edge of absorption, by 0.35 eV on average and by up to 0.6.", "Coordinates of k are in the reciprocal axes of the conventional cell.", "The remaining notes are on the crystal's structure and ground state.", "Ho is calculated as trivalent, with its 4f electrons held in the core, so their moment and levels are left out. Its PAW file is pslibrary's, regenerated with an added f projector that was set by agreement with VASP.", "The gap in r²SCAN+rVV10 is usually too narrow, but the 4f levels that are left out, above all Pr's and Tb's, can really lie inside a wide gap, and make the real one narrower still.", "The ground state's values with spin–orbit coupling are our DFT code's without it, plus the changes that VASP finds in r²SCAN, since our DFT code can't add it with our PAW files that hold 4f electrons in the core."], "values": {"refractive_index_at_long_wavelengths": 2.1, "electronic_permittivity": 4.41, "refractive_index_at_589_nm": 2.17, "refractive_index_at_589_nm_by_polarisation": {"nearly perpendicular to the ab plane": 2.06, "at 45° from a": 2.21, "at 43° from b": 2.22}, "birefringence_at_long_wavelengths": 0.131, "birefringence_at_589_nm": 0.157, "abbe_number": 22, "onset_of_direct_absorption_at_1_per_μm_eV": 4.17, "onset_above_band_gap_eV": 0.17, "onset_of_direct_absorption_at_10_per_μm_eV": 4.58, "direct_absorption_at_589_nm_per_μm": 0, "efficiency_of_an_ideal_solar_cell_0.5_μm_thick_by_direct_absorption_percent": 0.0}, "structure": {"cell": {"a": 7.557, "b": 7.885, "c": 10.084, "alpha": 100.74, "beta": 98.82, "gamma": 91.75}, "sites": [["Ho", "2i", 0.2393, 0.4894, 0.4512], ["Ho", "2i", 0.2541, 0.0065, 0.5189], ["Te", "2i", 0.0055, 0.079, 0.2333], ["Te", "2i", 0.1674, 0.3767, 0.765], ["Te", "2i", 0.3797, 0.7905, 0.2325], ["Te", "2i", 0.4448, 0.7556, 0.762], ["Cl", "2i", 0.173, 0.4247, 0.1539], ["Cl", "2i", 0.3327, 0.1027, 0.9203], ["O", "2i", 0.0321, 0.0756, 0.6449], ["O", "2i", 0.057, 0.4551, 0.6111], ["O", "2i", 0.1685, 0.2039, 0.383], ["O", "2i", 0.1745, 0.9139, 0.1599], ["O", "2i", 0.224, 0.7998, 0.656], ["O", "2i", 0.2865, 0.7422, 0.3854], ["O", "2i", 0.3225, 0.5865, 0.844], ["O", "2i", 0.342, 0.2774, 0.659], ["O", "2i", 0.4712, 0.0061, 0.3535], ["O", "2i", 0.4907, 0.5978, 0.611]], "relaxed_in": "r²SCAN+rVV10", "starting_structure": "a measured one from the Crystallography Open Database"}, "ground_state": {"method": "r²SCAN+rVV10", "program": "our DFT code", "energy_above_hull_meV_per_atom": 0, "magnetic_order_without_4f_moments": "none"}, "notes_on_the_results": {"notes": ["Every transition is moved up by 0.74 eV, which makes the least direct gap 4.00 eV, as in HSE06. That is also its band gap.", "The transition across r²SCAN+rVV10's least direct gap, at the zone-boundary point k = (0, 0, 0.5), is forbidden or nearly so: its Kane energy 2|p|²/m is under 0.01 eV. The first transition at that point whose mean Kane energy is 1 eV or more lies 0.25 eV higher.", "Some polarisation reaches 1 per μm at 4.15 eV, and at 4.63 eV all of them do, a spread of 0.49 eV. The first polarisation lies at 32° from b and the last nearly perpendicular to the ab plane, 84° apart.", "Up to 11 eV, the mean ε₂, smoothed by 0.1 eV, has peaks of 6.1 at 6.6 eV and 4.0 at 9.4 eV."]}, "run_times": {"this_property": ["Our DFT code, HSE06 single point with band energies (36 atoms, 12 k-points, bands at 4 k-points): 8.1 min on 16 vCPUs (AMD EPYC).", "Our DFT code, r²SCAN+rVV10 single point with independent-particle optics (36 atoms, 32 k-points, 8-point k-mesh for the optics, 299 bands, k·p interpolation between the k-points): 77 s on 16 vCPUs (AMD EPYC).", "Our DFT code, r²SCAN+rVV10 single point with independent-particle optics (36 atoms, 32 k-points, 1 k-point for the optics, 80 empty bands): 49 s on 16 vCPUs (AMD EPYC).", "Together these used 2.7 vCPU-hours."]}}